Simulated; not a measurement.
{"formula": "GaBF4", "space_group": "I-42m", "property": "orbital make-up of the electronic states", "method": {"name": "r²SCAN, with Löwdin's projections of the states", "program": "our DFT code", "known_error": "In our tests on 61 crystals, our DFT code and VASP agreed within 0.05 eV on a centre and 1 point on a share nine times in ten, but another choice of orbitals often changes a share by 10 to 60% of itself, and typically moves a centre by 0.1 eV, or by 0.3 for an early metal's d and 0.7 for a metal's p."}, "notes": ["Our DFT code projects the states on free atoms' orbitals, made orthogonal by Löwdin's method, and our own script averages over energy, so counts and shares are approximate.", "A shell's centre is the mean energy of the middle 80% of its filled states, over all its element's atoms, and its marks are the means around their 10% and 90% points. Its count includes its share of the bonds, so a formally empty shell has one too.", "What a shell has below the lowest energy that is counted, as in the 2s bands of N, O and F, is left out, so its count can be short.", "Energies are from the valence-band top, and states are counted down to −12 eV, or −17 for Ga 4s. A shell may have gaps between its marks, so its centre is a mean and needn't be a level. Weight in a distant band can pull a mark far out, and the centre too.", "The shares of the highest filled and the lowest empty state are means over any states that are degenerate with them. Those within 0.3 eV can differ, since a flatter band nearby can outweigh that state.", "The rest of the states lies in shells that aren't named, such as most elements' outer s, or in no orbital, as between the atoms.", "The remaining notes are on the crystal's structure and ground state.", "The gap of a halide in r²SCAN is typically 25 to 35% too narrow, by our tests."], "caution": "The crystal's structure or ground state is in some doubt; see the notes after the results.", "values": {"filled_shells": {"Ga 4s": {"electrons_per_atom": 1.9, "centre_eV": -1.1, "lower_mark_eV": -4.7, "upper_mark_eV": -0.1}, "Ga 4p": {"electrons_per_atom": 0.3, "centre_eV": -4.27, "lower_mark_eV": -6.9, "upper_mark_eV": -2.5}, "B 2p": {"electrons_per_atom": 0.8, "centre_eV": -6.31, "lower_mark_eV": -6.6, "upper_mark_eV": -5.4}, "F 2p": {"electrons_per_atom": 5.5, "centre_eV": -4.13, "lower_mark_eV": -6.9, "upper_mark_eV": -2.5}}, "shares_within_0.3_eV_of_the_valence_band_top_percent": {"Ga 4s": 71, "F 2p": 26, "B 2p": 1, "the rest": 1}, "shares_within_0.3_eV_of_the_conduction_band_bottom_percent": {"Ga 4p": 88, "F 2p": 2, "B 2p": 1, "the rest": 9}, "shares_of_the_highest_filled_state_percent": {"Ga 4s": 74, "F 2p": 25, "the rest": 1}, "shares_of_the_lowest_empty_state_percent": {"Ga 4p": 88, "F 2p": 2, "the rest": 10}}, "structure": {"cell": {"a": 5.218, "c": 6.757}, "sites": [["Ga", "2a", 0, 0, 0], ["B", "2b", 0, 0, 0.5], ["F", "8i", 0.1544, 0.1544, 0.3787]], "relaxed_in": "r²SCAN", "starting_structure": "a calculated one, made by putting other elements into a structure from the Materials Project or the Crystallography Open Database and relaxing it with the learned potential PET-OMat"}, "ground_state": {"method": "r²SCAN", "program": "our DFT code", "energy_above_hull_meV_per_atom": 29, "magnetic_order": "none"}, "notes_on_the_results": {"notes": ["The remaining notes are on the crystal's structure and ground state.", "Another structure of this formula, one built by analogy with a form of InBF₄, in space group Pnma, lies 18 meV per atom below the crystal."]}, "run_times": {"this_property": ["Our DFT code, r²SCAN single point with density of states (6 atoms, 7×7×7 k-mesh, 15×15×15 k-mesh for the density of states): 25 s on 4 vCPUs (AMD EPYC)."]}}